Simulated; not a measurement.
{"material": "Al0.83Sc0.17N with Gd on 4.17% of the cation sites, stress-free", "series": ["Wurtzites with 2 Gd on cation sites, in a cell of 48 formula units, stress-free: the host changes", "Al0.83Sc0.17N with 2 X on cation sites, in a cell of 48 formula units, stress-free: the element X changes", "Al0.83Sc0.17N with n Gd on cation sites, in a cell of 48 formula units, stress-free: the number n changes"], "method": "Plane-wave PAW DFT in our DFT code, with static nuclei, in a neutral periodic cell of 48 formula units, Al38Sc8Gd2N48. Structures were searched with the learned potential PET-MAD, which also proposed the steps, and relaxed on r²SCAN+rVV10's forces at the k-point (¼, ¼, ¼). Values in r²SCAN, PBEsol and LDA are each relaxed again in that functional, on its own lattice, and HSE06's are single points on the r²SCAN+rVV10 structures. Energies, gaps and charges are taken on four k-points that include Γ, after a search for lower electronic states, which also tries spin in the main method, and in the others if the gap is narrow. A gap is between the last filled and the first empty level there, a defect's included. The smooth cutoff is centred at 570 eV, or 510 eV in HSE06. The cell's size and c/a are free, and it keeps its hexagonal or cubic shape. The cations are in one fixed quasi-random arrangement. The 4f shell of Gd is held in the core. Coordinations are Hoppe's effective ones, with their weighted bond lengths. The layered structure is the wurtzite's own cell, relaxed with each column's mean buckling held at zero, so it needn't be a minimum. Rock salt and zinc blende have a quasi-random arrangement of their own. Two cells' levels are lined up by the mean electrostatic potential at their N atoms. There is no vibrational, surface or interface energy.", "known_errors": ["The checks against measurements give mean differences, for r²SCAN+rVV10 unless another method is named. Our marks were set beforehand. A value's is in brackets, and changes between compositions or stresses have to be within 50% of their size, with 80% going the right way.", "The lattice constant a, against AlScN and GaScN films: 0.8% off on 13 values (mark 1%); the changes are 31% off; 9 of 9 go the right way. This met our marks.", "The ratio c/a, against AlScN, AlBN, GaScN and ZnMgO films: 0.9% off on 20 values (mark 1.5%); the changes are 33% off; 12 of 12 go the right way. This met our marks.", "The HSE06 gap, against AlScN, AlBN, AlYN and ZnMgO films: 12% off on 13 values (mark 10%); the changes are 39% off; 7 of 8 go the right way. This missed our marks.", "The dopant's share past which rock salt is lower than wurtzite, against where it first appears in films: 33% off on 4 values (mark 25%). This missed our marks. It's 49% against 35 to 40% in AlScN, 37% against 58% in ZnMgO, and 19% against 30% in AlCrN.", "Other dopants weren't checked, nor the effects of vacancies or strain.", "VASP's r²SCAN+rVV10 differs by 1% on 7 energies (of 339 meV per formula unit on average).", "In undoped crystals, on 33 energies (of 350 meV per formula unit on average), the differences from the RPA are 3% for r²SCAN+rVV10, 5% for r²SCAN, 9% for PBEsol, 6% for LDA and 4% for HSE06.", "A doped cell's stress-free phases are searched twice, the second time harder. So a lower form may remain.", "Another quasi-random arrangement of the dopants changed 36 energies between phases by 5% on average, and 27 meV per formula unit at most."], "energy_over_the_wurtzite_phase_meV_per_formula_unit": {"layered hexagonal (held flat)": {"r²SCAN+rVV10": 173.1, "r²SCAN": 183.3, "PBEsol": 130.6, "LDA": 125.8, "HSE06": 168.9, "methods_agree_on_the_sign": "yes"}, "rock salt": {"r²SCAN+rVV10": 271.7, "r²SCAN": 315.6, "PBEsol": 178.3, "LDA": 163.7, "HSE06": 271.7, "methods_agree_on_the_sign": "yes"}, "zinc blende": {"r²SCAN+rVV10": 81.3, "r²SCAN": 81.0, "PBEsol": 76.0, "LDA": 77.9, "HSE06": 85.4, "methods_agree_on_the_sign": "yes"}}, "lowest_of_these": {"r²SCAN+rVV10": "wurtzite", "r²SCAN": "wurtzite", "PBEsol": "wurtzite", "LDA": "wurtzite", "HSE06": "wurtzite"}, "changes": {"from": "AlN with Sc on 16.7% of the cation sites, stress-free", "the layered hexagonal (held flat) phase's energy over the wurtzite phase's, in meV per formula unit": {"r²SCAN+rVV10": 30.4, "r²SCAN": 30.0, "PBEsol": 25.3, "LDA": 27.8, "HSE06": 28.3, "methods_agree_on_the_sign": "yes"}, "the rock salt phase's energy over the wurtzite phase's, in meV per formula unit": {"r²SCAN+rVV10": 65.3, "r²SCAN": 65.5, "PBEsol": 59.9, "LDA": 64.1, "HSE06": 67.4, "methods_agree_on_the_sign": "yes"}, "the zinc blende phase's energy over the wurtzite phase's, in meV per formula unit": {"r²SCAN+rVV10": 5.2, "r²SCAN": 5.2, "PBEsol": 5.3, "LDA": 5.3, "HSE06": 5.1, "methods_agree_on_the_sign": "yes"}, "the wurtzite phase's gap, in eV": {"r²SCAN+rVV10": -0.25, "r²SCAN": -0.25, "PBEsol": -0.21, "LDA": -0.21, "HSE06": -0.29, "methods_agree_on_the_sign": "yes"}, "the wurtzite phase's last filled and first empty levels, in eV": {"HSE06": [0.11, -0.19]}}, "phases": {"wurtzite": {"search": "PET-MAD relaxed 51 starts, of which 51 kept this phase, and r²SCAN+rVV10 refined 2.", "r²SCAN+rVV10": {"a_A": 3.209, "c_A": 5.042, "c_over_a": 1.571, "mean_u": 0.3872, "least_and_most_buckling_of_a_column_A": [0.27, 0.66], "volume_per_cation_site_A3": 22.48, "by_element": {"Al": {"coordination": 4.0, "bond_A": 1.904, "bader_charge_e": 2.49}, "Gd": {"coordination": 4.0, "bond_A": 2.213, "bader_charge_e": 1.85}, "Sc": {"coordination": 3.9, "bond_A": 2.068, "bader_charge_e": 1.88}, "N": {"coordination": 3.8, "bond_A": 1.925, "bader_charge_e": -2.37}}}, "r²SCAN": {"a_A": 3.213, "c_A": 5.053}, "PBEsol": {"a_A": 3.215, "c_A": 5.038}, "LDA": {"a_A": 3.191, "c_A": 4.993}, "gap_eV": {"r²SCAN+rVV10": 4.01, "r²SCAN": 4.03, "PBEsol": 3.53, "LDA": 3.52, "HSE06": 4.87}}, "layered hexagonal (held flat)": {"r²SCAN+rVV10": {"a_A": 3.388, "c_A": 4.289, "c_over_a": 1.266, "mean_u": 0.5, "least_and_most_buckling_of_a_column_A": [0.0, 0.0], "volume_per_cation_site_A3": 21.32, "by_element": {"Al": {"coordination": 4.5, "bond_A": 1.967, "bader_charge_e": 2.51}, "Gd": {"coordination": 4.9, "bond_A": 2.212, "bader_charge_e": 1.85}, "Sc": {"coordination": 4.8, "bond_A": 2.095, "bader_charge_e": 1.88}, "N": {"coordination": 4.4, "bond_A": 1.99, "bader_charge_e": -2.38}}}, "r²SCAN": {"a_A": 3.392, "c_A": 4.297}, "PBEsol": {"a_A": 3.396, "c_A": 4.28}, "LDA": {"a_A": 3.371, "c_A": 4.239}, "gap_eV": {"r²SCAN+rVV10": 2.44, "r²SCAN": 2.46, "PBEsol": 2.01, "LDA": 1.95, "HSE06": 3.31}, "last_filled_and_first_empty_levels'_shifts_from_the_wurtzite_phase_eV": {"HSE06": [1.3, -0.27]}}, "rock salt": {"search": "PET-MAD relaxed 51 starts, of which 51 kept this phase, and r²SCAN+rVV10 refined 2.", "r²SCAN+rVV10": {"a_A": 4.183, "volume_per_cation_site_A3": 18.3, "by_element": {"Al": {"coordination": 5.8, "bond_A": 2.06, "bader_charge_e": 2.53}, "Sc": {"coordination": 5.8, "bond_A": 2.148, "bader_charge_e": 1.89}, "Gd": {"coordination": 5.9, "bond_A": 2.235, "bader_charge_e": 1.87}, "N": {"coordination": 5.8, "bond_A": 2.077, "bader_charge_e": -2.39}}}, "r²SCAN": {"a_A": 4.189}, "PBEsol": {"a_A": 4.185}, "LDA": {"a_A": 4.151}, "gap_eV": {"r²SCAN+rVV10": 1.96, "r²SCAN": 1.98, "PBEsol": 1.49, "LDA": 1.4, "HSE06": 2.83}, "last_filled_and_first_empty_levels'_shifts_from_the_wurtzite_phase_eV": {"HSE06": [1.28, -0.76]}}, "zinc blende": {"search": "PET-MAD relaxed 51 starts, of which 51 kept this phase, and r²SCAN+rVV10 refined 2.", "r²SCAN+rVV10": {"a_A": 4.487, "volume_per_cation_site_A3": 22.59, "by_element": {"Al": {"coordination": 4.0, "bond_A": 1.907, "bader_charge_e": 2.48}, "Sc": {"coordination": 4.0, "bond_A": 2.066, "bader_charge_e": 1.86}, "Gd": {"coordination": 4.0, "bond_A": 2.212, "bader_charge_e": 1.83}, "N": {"coordination": 3.8, "bond_A": 1.929, "bader_charge_e": -2.35}}}, "r²SCAN": {"a_A": 4.494}, "PBEsol": {"a_A": 4.492}, "LDA": {"a_A": 4.456}, "gap_eV": {"r²SCAN+rVV10": 3.18, "r²SCAN": 3.22, "PBEsol": 2.69, "LDA": 2.7, "HSE06": 3.93}, "last_filled_and_first_empty_levels'_shifts_from_the_wurtzite_phase_eV": {"HSE06": [0.01, -0.93]}}}, "r²SCAN+rVV10_structure_of_the_wurtzite_phase": {"cell_A": [[9.627, 0.0, 0.0], [0.0, 11.116, 0.0], [0.0, 0.0, 10.084]], "fractional_positions": {"Al": "0.0024 0.0007 0.0005; 0.1660 0.2469 0.9995; 0.0021 0.1615 0.2501; 0.1652 0.4028 0.2505; 0.9970 0.9984 0.5000; 0.1610 0.2487 0.5010; 0.0005 0.1582 0.7494; 0.1678 0.4109 0.7537; 0.0060 0.4968 0.0012; 0.1690 0.7568 0.9939; 0.1661 0.9262 0.2473; 0.0017 0.4999 0.5094; 0.1614 0.7562 0.5112; 0.0026 0.6712 0.7525; 0.1650 0.9225 0.7541; 0.3309 0.0020 0.0024; 0.5005 0.2510 0.0029; 0.3338 0.1716 0.2484; 0.5013 0.4081 0.2507; 0.5043 0.2461 0.4977; 0.3321 0.1631 0.7513; 0.3307 0.4938 0.0094; 0.4970 0.7530 0.9972; 0.5022 0.9250 0.2508; 0.5065 0.7556 0.5052; 0.4970 0.9200 0.7503; 0.8340 0.2465 0.0055; 0.6652 0.1631 0.2538; 0.6709 0.9980 0.5025; 0.8344 0.2409 0.4987; 0.6665 0.1579 0.7459; 0.6614 0.5018 0.0069; 0.8350 0.7541 0.9915; 0.8319 0.9261 0.2520; 0.6671 0.5038 0.5004; 0.8329 0.7511 0.5124; 0.6658 0.6758 0.7524; 0.8388 0.9169 0.7479", "Gd": "0.0019 0.6736 0.2480; 0.8315 0.4119 0.7473", "Sc": "0.3318 0.0019 0.4915; 0.4960 0.4096 0.7486; 0.3360 0.6726 0.2414; 0.3307 0.4954 0.4855; 0.3337 0.6657 0.7450; 0.6678 0.0001 0.9932; 0.8330 0.4090 0.2442; 0.6636 0.6767 0.2450", "N": "0.9997 0.0016 0.1903; 0.1655 0.2423 0.1886; 0.0008 0.1619 0.4396; 0.1474 0.4076 0.4374; 0.0026 0.9979 0.6891; 0.1636 0.2457 0.6931; 0.9992 0.1664 0.9405; 0.1684 0.4117 0.9429; 0.0148 0.4846 0.1843; 0.1790 0.7743 0.1766; 0.9987 0.6666 0.4702; 0.1513 0.9120 0.4352; 0.0224 0.5098 0.6963; 0.1575 0.7626 0.6992; 0.0024 0.6655 0.9474; 0.1671 0.9229 0.9421; 0.3347 0.0074 0.1981; 0.5029 0.2455 0.1921; 0.3315 0.1830 0.4365; 0.5171 0.4082 0.4402; 0.3304 0.0002 0.6979; 0.5006 0.2308 0.6850; 0.3346 0.1676 0.9429; 0.4973 0.4168 0.9559; 0.3313 0.4831 0.2031; 0.4986 0.7707 0.1817; 0.3327 0.6828 0.4563; 0.5139 0.9145 0.4391; 0.3219 0.4890 0.6882; 0.5102 0.7616 0.6923; 0.3328 0.6611 0.9581; 0.4854 0.9138 0.9376; 0.6659 0.0041 0.1993; 0.8331 0.2304 0.1924; 0.6676 0.1621 0.4421; 0.8341 0.4146 0.4650; 0.6676 0.9941 0.6966; 0.8341 0.2206 0.6827; 0.6668 0.1807 0.9343; 0.8321 0.4168 0.9737; 0.6526 0.4987 0.1922; 0.8236 0.7745 0.1750; 0.6699 0.6698 0.4516; 0.8340 0.9150 0.4448; 0.6503 0.5202 0.6860; 0.8345 0.7514 0.7010; 0.6654 0.6683 0.9445; 0.8486 0.9150 0.9334"}}, "run_times": ["one phase's search with PET-MAD, and its r²SCAN+rVV10 relaxations in our DFT code, 6 runs (96 atoms): 100 to 254 s each on 8 vCPUs (AMD EPYC).", "one route's r²SCAN+rVV10 relaxations and elastic bands in our DFT code, with starts and steps from PET-MAD (96 atoms): 693 s on 8 vCPUs (AMD EPYC).", "r²SCAN+rVV10 single points in our DFT code, with a search for lower electronic states and Bader charges (96 atoms): 868 s on 8 vCPUs (Intel Xeon).", "the phases, bands and saddle relaxed again in r²SCAN, in our DFT code, with steps from PET-MAD (96 atoms): 1,116 s on 8 vCPUs (Intel Xeon).", "r²SCAN single points in our DFT code, with a search for lower electronic states (96 atoms): 395 s on 8 vCPUs (Intel Xeon).", "the phases, bands and saddle relaxed again in PBEsol, in our DFT code, with steps from PET-MAD (96 atoms): 934 s on 8 vCPUs (Intel Xeon).", "PBEsol single points in our DFT code, with a search for lower electronic states (96 atoms): 248 s on 8 vCPUs (Intel Xeon).", "the phases, bands and saddle relaxed again in LDA, in our DFT code, with steps from PET-MAD (96 atoms): 807 s on 8 vCPUs (Intel Xeon).", "LDA single points in our DFT code, with a search for lower electronic states (96 atoms): 224 s on 8 vCPUs (Intel Xeon).", "HSE06 single points in our DFT code, with a search for lower electronic states (96 atoms): 37 s on one H100."]}